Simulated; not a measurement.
{"formula": "K3Mn(CO3)(PO4)", "space_group": "P2_1/m", "property": "magnetic ground state among collinear orders", "method": {"name": "r²SCAN+U (U = 1.7 eV on Mn)", "program": "dft", "known_error": "On oxides and halides with a U in our tests, it told rightly whether a magnet has a net moment or is an antiferromagnet in 158 of 184, missed measured ordered moments by 0.3 μB on average, and gave an order to 10 of 11 that really have none. Its competing phases and elements may have used any of our builds. Put on one zero, their energies agreed within 0.13 meV per atom in nine of ten, but about one magnetic run in fifty ended in another state."}, "notes": ["The moments are spins alone, and a site's is that within a sphere whose radius is about 0.4 of its atom's shortest bond.", "In our tests on oxides of divalent Mn or Ni, the gap in r²SCAN with a U was mostly too narrow, by up to 1.8 eV."], "caution": "Some of these results are doubtful; see the notes after them.", "structure": {"cell": {"a": 5.643, "b": 6.937, "c": 9.572, "beta": 90.44}, "sites": [["K", "2e", 0.2436, 0.25, 0.4279], ["K", "4f", 0.2571, 0.5082, 0.7823], ["Mn", "2e", 0.7623, 0.25, 0.8565], ["C", "2e", 0.7458, 0.25, 0.5775], ["P", "2e", 0.2687, 0.25, 0.0829], ["O", "2e", 0.0847, 0.25, 0.9635], ["O", "2e", 0.5519, 0.25, 0.6496], ["O", "2e", 0.5204, 0.25, 0.0194], ["O", "2e", 0.7403, 0.25, 0.4437], ["O", "2e", 0.9451, 0.25, 0.6456], ["O", "4f", 0.2394, 0.0694, 0.1754]], "relaxed_in": "r²SCAN+U (U = 1.7 eV on Mn)", "starting_structure": "a calculated one from the Materials Project"}, "values": {"magnetic_order": "antiferromagnetic", "kind_of_order_is_decided_in_this_method": true, "net_moment_μB_per_formula_unit": 0.0, "site_moments_μB": {"Mn": [4.18, -4.18]}, "list_of_orders": [{"order": "the ground state's order (spins opposed in half of the Mn–Mn pairs at 5.16 Å, half at 5.34 Å, all at 5.64 Å and half at 8.13 Å)", "energy_meV_per_magnetic_atom": -2.0}, {"order": "spins opposed in half of the Mn–Mn pairs at 5.16 Å, half at 5.34 Å, none at 5.64 Å and half at 8.13 Å", "energy_meV_per_magnetic_atom": -1.5}, {"order": "spins opposed in none of the Mn–Mn pairs at 5.16 Å, all at 5.34 Å, all at 5.64 Å and none at 8.13 Å", "energy_meV_per_magnetic_atom": -1.4}, {"order": "spins opposed in none of the Mn–Mn pairs at 5.16 Å, all at 5.34 Å, all at 5.64 Å and all at 8.13 Å", "energy_meV_per_magnetic_atom": -1.4}, {"order": "spins opposed in all of the Mn–Mn pairs at 5.16 Å, all at 5.34 Å, none at 5.64 Å and all at 8.13 Å", "energy_meV_per_magnetic_atom": -1.0}, {"order": "parallel spins", "energy_meV_per_magnetic_atom": 0}]}, "ground_state": {"method": "r²SCAN+U", "program": "dft", "energy_above_hull_meV_per_atom": 0}, "notes_on_the_results": {"notes": ["By their coarse meshes of k-points, the list's energies can be several meV off.", "Spins are opposed in half of the Mn–Mn pairs at 5.16 Å and in half at 5.34 Å. The spins form alternating (110) layers, 4.4 Å apart.", "This is the lowest state found from ten collinear starts. The list's distances and energies, per Mn, are from rougher runs with fewer k-points, on the structure relaxed from parallel spins. With the full k-points, and relaxed only where that promised a gain, this state lies 2.0 meV per Mn below parallel spins. Relaxing this order promised next to no gain, so its structure is the one to which the parallel start relaxed. The list leaves out further states, from −1.0 up."]}}